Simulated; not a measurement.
{"formula": "CaGdO2", "space_group": "R-3m", "property": "electric field gradients and quadrupole couplings", "method": {"name": "r²SCAN", "program": "dft", "known_error": "In our tests on 74 crystals, none a known magnet or with a U, 83 quadrupole couplings lay typically 10% from the measured ones, but small ones can be far off, and in four salts with nearly degenerate d orbitals Fe's Mössbauer splittings were mostly 1.6 to 3 times too large."}, "notes": ["The gradients are for atoms at rest. Vzz is the tensor's principal value of largest size. A coupling is the size of eQVzz/h, for the isotope's tabulated quadrupole moment Q (Stone, IAEA, INDC(NDS)-0833, 2021).", "Spin–orbit coupling is left out, which can move the gradients at and beside Gd. In our tests it moved some heavy elements' by next to nothing, and Bi's in Bi₂Se₃ by over half.", "The gradient at Gd is less sure than the known error says: in our tests on three metals, Gd's was 0.4 to 1.6 times the measured one.", "The gradients are those of the magnetic state, whose order, uneven filling of the orbitals or slight distortion can give a site a gradient or an asymmetry that the structure's symmetry forbids. Where it makes a site's atoms differ, the largest is given. An NQR line leaves out the hyperfine field of that order, which would split it.", "The remaining notes are on the crystal's structure and ground state.", "Without a U, r²SCAN can turn an insulating oxide or halide with moments into a metal.", "r²SCAN can choose the wrong magnetic order in a metal."], "caution": "Some of these results are doubtful; see the notes after them.", "values": {"sites": {"Ca": {"Vzz_1e21_V_per_m2": -0.19, "asymmetry": 0.12, "isotope": "43Ca", "quadrupole_coupling_size_MHz": 0.184, "highest_NQR_line_MHz": 0.039}, "Gd": {"Vzz_1e21_V_per_m2": -3.45, "asymmetry": 0.3, "isotope": "155Gd", "quadrupole_coupling_size_MHz": 106, "highest_NQR_line_MHz": 53.8}, "O": {"Vzz_1e21_V_per_m2": 0.09, "asymmetry": 0.36, "Vzz_axis": "at 54° to its shortest bond (to Ca)", "isotope": "17O", "quadrupole_coupling_size_MHz": 0.057, "highest_NQR_line_MHz": 0.017}}}, "structure": {"cell": {"a": 3.387, "c": 17.025}, "sites": [["Ca", "3a", 0, 0, 0], ["Gd", "3b", 0, 0, 0.5], ["O", "6c", 0, 0, 0.2521]], "relaxed_in": "r²SCAN", "starting_structure": "a calculated one from the Alexandria database"}, "ground_state": {"method": "r²SCAN", "program": "dft", "energy_above_hull_meV_per_atom": 111, "magnetic_order": "antiferromagnetic"}, "notes_on_the_results": {"notes": ["At O, a coarser mesh of k-points changes the gradient by 8%.", "By Löwdin's projections, O's p orbital along the axis of Vzz holds 1.66 electrons, and the two across it 1.66 each on average. These counts move charge from anions to cations, so they compare only between sites with like neighbours, and to about 0.03 electron. In our tests an imbalance of under 0.2 electron followed the gradient poorly.", "At Ca and Gd, a coarser mesh of k-points may change the gradient by up to a quarter, or by 0.04 × 10²¹ V/m² where it is small.", "The remaining notes are on the crystal's structure and ground state.", "In its magnetic order, a distortion strains the crystal by up to 0.3% and shifts atoms by up to 0.01 Å, which is averaged out in the structure that is given."]}, "run_times": {"this_property": ["r²SCAN single point with electric field gradients, 2 runs (16 atoms, spin-polarised): 36 s (392 k-points) and 71 s (880 k-points) on 16 vCPUs (AMD EPYC).", "r²SCAN single point (16 atoms, 1,000 k-points, spin-polarised): 1.7 min on 16 vCPUs (AMD EPYC).", "Together these used 56 vCPU-minutes."]}}